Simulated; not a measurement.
{"material": "amorphous SiO₂/largely crystalline HfO₂ with an oxide layer of 50% Ag and 50% Dy", "family": "dipole layers between amorphous silica and largely crystalline hafnia", "design": {"dopant": "Ag", "codopant": "Dy", "share": 50}, "added_cations_1e14_per_cm2": {"Ag": 3.63, "Dy": 3.63}, "method": "Learned potentials made this structure. NEP89 quenched the two films, and PET-MAD relaxed them, and then, with every mass set to 25 u, melted the middle of the stack at 5000 K, held it at 3200 K for 4.5 ps, cooled it to 1400 K in 9 ps and then to 100 K, and relaxed it. r²SCAN in our DFT code at 500 eV (PAW, Γ point, dipole correction) then relaxed it for up to 12 steps, towards 0.12 eV/Å. Atoms tagged 0 stayed where the potentials put them, and those tagged 2 moved as one body. The undoped stacks' and crystalline oxides' values were calculated beforehand in our DFT code, with the same PAW files. A threshold shift is the vacuum step of a blank, which is the same stack with a layer of HfO₂, less this stack's. The learned potential is poor for open 4f shells, so it melted Y in place of Dy, and only the DFT relaxation tells the two apart. There Dy is trivalent, with its 4f electrons held in the core, so their levels are left out of the gap.", "check_against_measurements": "This method missed its check: for six elements, differences between mean shifts were 0.32 V off, where 0.25 was allowed and predicting no change gives 0.44. That supports a large change's direction, and not its size. The other quantities are unchecked. No measured shift was compared for Ag. Measured with Dy alone, in other stacks: about −0.25 V from a 1 nm cap, of which an unknown share reached the interface (Van Elshocht et al., Journal of Vacuum Science and Technology B 27, 209, 2009).", "limits": "There is no silicon channel, gate metal or fixed charge, and the layer was put at the interface by hand. The potentials have no explicit long-range electrostatics. PET-MAD's energies favour large dipoles more than r²SCAN's do, so it probably exaggerates differences between layers. The slab's free faces can set its gap. The melt's height is fixed by an assumed volume for each oxide, which the added thickness mostly repeats.", "note": "This is one small glass. Its step scatters from glass to glass by 0.6 to 1.2 V, depending on the layer, so only the mean of many is a prediction. A state's shares are as our DFT code divides it among the atoms, and another division would give other shares.", "caution": "Some of these results are doubtful; see the notes after them.", "zero_of_the_shifts": "The blank only adds HfO₂ to HfO₂, which should shift nothing, yet its vacuum step lies 0.26 ± 0.05 V from that of the stack with no layer, for an unknown cause. So the zero of these shifts is unsure by about that much, and those from the blank were mostly more negative than the measured ones.", "threshold_shift_of_all_cells_V": {"mean": -0.834, "standard_error": 0.084, "cells": 120, "mean_from_the_stack_with_no_layer": -0.566}, "r2SCAN": {"vacuum_step_hafnia_less_silica_eV": -1.101, "slab_gap_eV": 2.862, "highest_filled_state_shares": {"O": 0.38, "Si": 0.01, "Hf": 0.01, "Ag": 0.58, "Dy": 0.01}, "lowest_empty_state_shares": {"O": 0.51, "Si": 0.05, "Hf": 0.03, "Ag": 0.35, "Dy": 0.06}, "threshold_shift_V": -0.543, "largest_force_left_eV_per_angstrom": 0.73, "dopants": {"Ag": {"effective_coordination_number": 3.07, "oxygen_bond_angstrom": 2.316, "share_of_its_oxygens_on_Si": 0.67, "share_of_its_oxygens_on_Hf": 0.33}, "Dy": {"effective_coordination_number": 4.7, "oxygen_bond_angstrom": 2.231, "share_of_its_oxygens_on_Si": 0.5, "share_of_its_oxygens_on_Hf": 0.5}}, "Si_O_Si_bridges": 44, "oxygens_on_one_Si": 8, "O_O_bonds": 0}, "structure_from_the_learned_potentials": {"cell_angstrom": [10.5, 10.5, 29.0], "elements": "O O O O O O Si Si Si O O O Si O Si Si Si Si O O O O O Si O O O Si O O Si O O O Si O O O Si O O Si O O O O O Si Si O Si O O O O O Si O O Si O Si O Si Si Si O O Si O O O O Hf Hf O Hf Hf O O Hf O O O Hf O O O O O O O Hf O Hf O O O O O Hf Hf O O O Hf Hf Hf O Hf O Hf O O O Hf O Hf O O O O O Hf O O O O O Hf O O Hf O Hf O O O Hf O O Hf Hf O Ag O O Dy Dy Ag Ag O Dy O O O O O Dy Ag", "tags": "1100110000001101000110000111010110110110110000010000101110000101010101111222211212222121212221212122212221121111211212122121111222121111111122121111111111111111", "positions_angstrom": [[8.15, 7.706, 12.902], [3.311, 6.136, 11.151], [2.245, 6.961, 6.177], [9.739, 0.756, 5.39], [0.498, 1.404, 11.143], [6.218, 10.265, 10.734], [4.377, 3.445, 6.958], [8.325, 4.834, 6.738], [2.793, 5.748, 7.105], [3.972, 4.904, 6.326], [1.731, 2.239, 9.028], [9.006, 8.667, 5.718], [8.803, 9.092, 13.34], [4.023, 0.193, 12.51], [6.05, 4.673, 8.966], [7.402, 0.513, 11.544], [5.438, 9.182, 6.794], [8.047, 7.608, 6.515], [8.058, 1.578, 7.161], [2.852, 2.421, 11.514], [4.474, 8.245, 10.464], [2.16, 9.079, 7.927], [0.265, 2.458, 6.967], [9.608, 6.411, 8.749], [4.755, 3.789, 8.518], [6.824, 3.932, 10.134], [10.36, 5.396, 12.823], [10.251, 0.004, 11.06], [3.973, 8.956, 6.119], [8.982, 3.627, 11.456], [6.451, 1.424, 7.038], [6.978, 2.015, 11.885], [2.064, 4.334, 16.03], [10.213, 9.863, 7.597], [10.098, 4.809, 11.382], [0.887, 4.041, 10.728], [1.187, 9.284, 5.52], [5.575, 6.116, 9.573], [3.127, 1.576, 12.894], [9.506, 5.06, 7.851], [9.542, 5.97, 10.304], [3.454, 6.974, 12.621], [5.422, 9.258, 8.437], [1.712, 4.614, 7.577], [3.032, 2.526, 6.844], [6.487, 8.022, 6.388], [5.645, 2.652, 6.326], [4.077, 6.753, 9.866], [9.346, 2.083, 6.301], [3.34, 6.514, 8.417], [2.411, 8.58, 6.391], [6.914, 4.845, 7.585], [7.626, 10.27, 12.996], [8.411, 7.38, 8.124], [0.522, 9.512, 10.044], [8.716, 0.308, 10.623], [1.51, 2.557, 10.61], [0.404, 7.352, 8.52], [8.251, 6.157, 5.801], [1.647, 2.975, 7.599], [6.047, 0.08, 6.235], [3.756, 9.509, 11.353], [5.942, 1.275, 8.571], [7.383, 3.58, 11.621], [10.173, 9.781, 5.976], [5.295, 0.032, 9.411], [8.738, 3.546, 5.817], [3.782, 0.057, 10.04], [0.667, 8.96, 8.541], [6.85, 4.511, 12.788], [10.12, 9.756, 12.512], [4.056, 2.402, 13.952], [5.696, 5.58, 15.735], [2.089, 4.469, 22.078], [9.086, 4.462, 22.084], [0.337, 0.327, 21.786], [0.342, 7.052, 23.179], [7.346, 8.152, 19.308], [3.879, 9.31, 17.943], [7.34, 5.578, 21.799], [9.301, 0.22, 18.166], [7.34, 0.329, 21.793], [5.592, 5.908, 23.61], [0.322, 3.049, 21.595], [3.838, 1.799, 23.179], [7.306, 6.98, 17.566], [2.087, 0.659, 23.596], [2.492, 6.359, 13.746], [5.586, 3.097, 23.563], [1.93, 6.817, 19.503], [2.097, 8.352, 23.542], [3.856, 8.301, 21.59], [0.333, 1.8, 23.178], [5.015, 6.973, 13.078], [3.847, 7.054, 23.178], [9.184, 6.982, 19.197], [9.093, 8.349, 23.556], [7.416, 4.364, 17.823], [2.093, 5.912, 23.602], [2.081, 3.099, 23.545], [5.592, 9.714, 22.074], [0.342, 8.047, 19.489], [9.089, 0.654, 23.604], [3.842, 0.329, 21.784], [5.597, 8.35, 23.554], [7.345, 3.253, 19.49], [5.438, 0.192, 18.219], [5.592, 4.463, 22.087], [2.088, 0.624, 16.261], [4.057, 3.03, 19.467], [2.115, 3.925, 19.67], [5.643, 5.647, 17.661], [5.584, 0.654, 23.602], [1.746, 1.217, 13.614], [3.515, 1.376, 18.478], [7.336, 1.8, 23.186], [7.355, 9.845, 18.026], [9.088, 9.713, 22.077], [2.107, 9.386, 19.943], [9.095, 5.907, 23.608], [3.846, 3.05, 21.598], [9.486, 1.05, 16.359], [3.844, 5.576, 21.794], [2.1, 10.455, 18.126], [5.856, 1.831, 19.314], [5.591, 4.324, 19.959], [9.044, 4.26, 20.066], [9.08, 3.097, 23.562], [7.334, 3.047, 21.601], [2.09, 9.718, 22.07], [9.142, 9.463, 19.933], [0.339, 5.575, 21.793], [3.809, 7.879, 19.409], [5.59, 9.472, 19.932], [0.116, 3.042, 19.469], [8.793, 1.882, 19.16], [0.343, 9.318, 17.857], [5.362, 1.164, 16.414], [2.002, 5.325, 17.808], [5.641, 6.989, 19.437], [0.336, 8.3, 21.593], [7.345, 7.054, 23.185], [9.049, 5.748, 17.432], [7.346, 8.298, 21.596], [4.233, 4.709, 14.165], [0.588, 6.524, 17.017], [0.685, 1.242, 18.811], [3.42, 2.428, 16.082], [0.692, 5.711, 14.766], [5.792, 0.543, 14.279], [7.462, 1.754, 16.185], [0.033, 4.272, 17.957], [7.061, 6.137, 14.137], [9.388, 9.11, 14.811], [2.83, 8.511, 12.253], [8.941, 5.691, 15.476], [4.19, 3.928, 17.705], [3.731, 6.493, 17.816], [0.408, 0.196, 14.922], [6.81, 7.401, 11.166]]}, "structure_after_r2SCAN": {"cell_angstrom": [10.5, 10.5, 29.0], "elements": "O O O O O O Si Si Si O O O Si O Si Si Si Si O O O O O Si O O O Si O O Si O O O Si O O O Si O O Si O O O O O Si Si O Si O O O O O Si O O Si O Si O Si Si Si O O Si O O O O Hf Hf O Hf Hf O O Hf O O O Hf O O O O O O O Hf O Hf O O O O O Hf Hf O O O Hf Hf Hf O Hf O Hf O O O Hf O Hf O O O O O Hf O O O O O Hf O O Hf O Hf O O O Hf O O Hf Hf O Ag O O Dy Dy Ag Ag O Dy O O O O O Dy Ag", "tags": "1100110000001101000110000111010110110110110000010000101110000101010101111222211212222121212221212122212221121111211212122121111222121111111122121111111111111111", "positions_angstrom": [[8.111, 7.594, 12.897], [3.349, 6.187, 11.218], [2.245, 6.961, 6.177], [9.739, 0.756, 5.39], [0.601, 1.37, 11.234], [6.218, 10.297, 10.73], [4.377, 3.445, 6.958], [8.325, 4.834, 6.738], [2.793, 5.748, 7.105], [3.972, 4.904, 6.326], [1.731, 2.239, 9.028], [9.006, 8.667, 5.718], [8.797, 8.979, 13.262], [3.971, 0.177, 12.384], [6.05, 4.673, 8.966], [7.404, 0.526, 11.553], [5.438, 9.182, 6.794], [8.047, 7.608, 6.515], [8.058, 1.578, 7.161], [2.94, 2.47, 11.391], [4.389, 8.279, 10.384], [2.16, 9.079, 7.927], [0.265, 2.458, 6.967], [9.608, 6.411, 8.749], [4.755, 3.789, 8.518], [6.864, 3.903, 10.085], [10.418, 5.394, 12.781], [10.244, 0.031, 11.024], [3.973, 8.956, 6.119], [9.014, 3.603, 11.445], [6.451, 1.424, 7.038], [7.024, 2.033, 11.918], [1.953, 4.105, 15.664], [10.213, 9.863, 7.597], [10.109, 4.8, 11.357], [0.897, 4.035, 10.699], [1.187, 9.284, 5.52], [5.557, 6.101, 9.596], [3.317, 1.671, 12.76], [9.506, 5.06, 7.851], [9.552, 5.963, 10.296], [3.374, 7.166, 12.619], [5.422, 9.258, 8.437], [1.712, 4.614, 7.577], [3.032, 2.526, 6.844], [6.487, 8.022, 6.388], [5.645, 2.652, 6.326], [4.062, 6.75, 9.872], [9.346, 2.083, 6.301], [3.34, 6.514, 8.417], [2.411, 8.58, 6.391], [6.914, 4.845, 7.585], [7.656, 10.187, 12.94], [8.411, 7.38, 8.124], [0.526, 9.549, 10.021], [8.728, 0.397, 10.603], [1.535, 2.563, 10.598], [0.404, 7.352, 8.52], [8.251, 6.157, 5.801], [1.647, 2.975, 7.599], [6.047, 0.08, 6.235], [3.645, 9.541, 11.207], [5.942, 1.275, 8.571], [7.407, 3.59, 11.588], [10.173, 9.781, 5.976], [5.306, 0.037, 9.402], [8.738, 3.546, 5.817], [3.763, 0.108, 9.936], [0.667, 8.96, 8.541], [6.87, 4.612, 12.671], [10.111, 9.716, 12.442], [4.328, 2.425, 13.736], [5.575, 5.22, 15.472], [1.976, 3.858, 21.618], [8.974, 3.852, 21.624], [0.225, -0.283, 21.327], [0.23, 6.442, 22.72], [7.253, 7.619, 18.912], [3.75, 8.7, 17.466], [7.228, 4.967, 21.34], [9.178, -0.381, 17.674], [7.228, -0.282, 21.334], [5.479, 5.298, 23.151], [0.209, 2.438, 21.136], [3.726, 1.189, 22.72], [7.225, 6.393, 17.231], [1.975, 0.049, 23.137], [2.438, 6.554, 13.76], [5.473, 2.486, 23.104], [1.93, 6.175, 19.277], [1.985, 7.742, 23.083], [3.744, 7.691, 21.131], [0.221, 1.19, 22.719], [4.909, 7.437, 13.107], [3.734, 6.444, 22.719], [9.01, 6.374, 18.973], [8.98, 7.739, 23.097], [7.277, 3.752, 17.418], [1.98, 5.302, 23.143], [1.968, 2.488, 23.086], [5.48, 9.103, 21.615], [0.278, 7.359, 18.938], [8.976, 0.044, 23.144], [3.729, -0.282, 21.325], [5.484, 7.74, 23.094], [7.239, 2.593, 19.047], [5.286, -0.425, 17.737], [5.479, 3.853, 21.627], [1.931, 0.178, 15.858], [3.959, 2.372, 19.051], [2.006, 3.286, 19.293], [5.538, 5.08, 17.402], [5.471, 0.043, 23.142], [2.014, 1.477, 13.702], [3.392, 0.724, 18.124], [7.224, 1.19, 22.726], [7.223, 9.267, 17.544], [8.975, 9.103, 21.617], [1.982, 8.754, 19.463], [8.983, 5.296, 23.148], [3.734, 2.439, 21.138], [9.286, 0.782, 16.01], [3.732, 4.966, 21.335], [1.978, 9.847, 17.662], [5.75, 1.225, 18.797], [5.487, 3.71, 19.492], [8.931, 3.686, 19.557], [8.967, 2.487, 23.102], [7.222, 2.436, 21.141], [1.978, 9.107, 21.611], [9.019, 8.881, 19.446], [0.226, 4.964, 21.334], [3.711, 7.326, 19.016], [5.453, 8.887, 19.478], [-0.002, 2.381, 19.029], [8.691, 1.246, 18.757], [0.221, 8.743, 17.402], [5.096, 0.451, 15.922], [2.005, 4.7, 17.626], [5.549, 6.406, 19.083], [0.224, 7.689, 21.134], [7.232, 6.443, 22.726], [8.958, 5.074, 17.339], [7.234, 7.688, 21.136], [3.901, 4.717, 14.036], [0.463, 6.099, 17.185], [0.571, 0.616, 18.363], [3.303, 1.992, 15.617], [0.68, 5.667, 14.739], [5.252, -1.037, 14.199], [7.168, 1.022, 15.547], [0.02, 3.603, 17.512], [7.173, 5.962, 14.275], [9.435, 8.982, 14.707], [2.641, 8.598, 12.077], [8.987, 5.37, 15.375], [3.936, 3.392, 17.347], [3.636, 5.943, 17.471], [0.306, 0.232, 14.563], [6.669, 7.255, 11.307]]}, "notes_on_the_results": {"known_limit": "Where our DFT code holds a lanthanide's 4f shell in the core, it uses pslibrary's PAW files with an added f projector. That projector was set by agreement with VASP, so a repeat in VASP isn't wholly independent. "}, "run_times": ["melt and quench of 2 cells with the learned potential PET-MAD, 64 runs (160 atoms): 2,062 to 4,887 s each on 4 vCPUs (AMD EPYC, Intel Xeon).", "r²SCAN relaxation in our DFT code, 120 runs (160 atoms): 135 to 909 s each on 16 vCPUs (AMD EPYC, Intel Xeon).", "HSE06 single point in our DFT code, 3 runs (160 atoms): 547 to 818 s each on 16 vCPUs (AMD EPYC)."]}